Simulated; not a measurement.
{"formula": "RbLiSr2Br6", "space_group": "R3", "property": "band gap", "method": {"name": "HSE06, without phonons or spin–orbit coupling, but for the values that name the coupling", "program": "dft"}, "notes": ["The change that spin–orbit coupling makes to the gap is from HSE06 made self-consistent with it."], "values": {"band_gap_eV": 5.72, "gap_type": "direct", "valence_top_at": "Γ", "conduction_bottom_at": "Γ", "least_direct_gap_eV": 5.72, "band_gap_with_spin_orbit_eV": 5.57, "least_direct_gap_with_spin_orbit_eV": 5.57}, "structure": {"cell": {"a": 7.693, "c": 20.519}, "sites": [["Rb", "3a", 0, 0, 0], ["Li", "3a", 0, 0, 0.4725], ["Sr", "3a", 0, 0, 0.2797], ["Sr", "3a", 0, 0, 0.795], ["Br", "9b", 0.0162, 0.3293, 0.5466], ["Br", "9b", 0.0309, 0.6164, 0.0523]], "relaxed_in": "r²SCAN+rVV10", "starting_structure": "a calculated one from the Alexandria database"}, "ground_state": {"method": "r²SCAN+rVV10", "program": "dft", "energy_above_hull_meV_per_atom": 90, "band_gap_eV": 5.11, "magnetic_order": "none"}, "notes_on_the_results": {"on_the_method": {"known_error": "In our tests on ten ionic halides to which it gave 4 to 6 eV, HSE06 was 1.1 to 2.6 eV narrower than the measured band gap."}}, "run_times": {"this_property": ["HSE06 single point with band energies (10 atoms, 16 k-points, bands at 2 k-points): 25 s on 16 vCPUs (Intel Xeon).", "r²SCAN+SOC single point with band energies (10 atoms, 16 k-points, with a search for the band edges over many further k-points): 14 s on 16 vCPUs (Intel Xeon).", "HSE06+SOC single point (10 atoms, 16 k-points): 66 s on 16 vCPUs (Intel Xeon).", "r²SCAN single point, 2 runs (10 atoms): 9 s (3×3×3 k-mesh) and 13 s (5×5×5 k-mesh) on 4 vCPUs (Intel Xeon).", "r²SCAN single point with band energies, 2 runs (10 atoms, 3×3×3 k-mesh): 18 s (bands at 25 k-points) and 27 s (bands at 51 k-points) on 4 vCPUs (Intel Xeon).", "Together these used 32 vCPU-minutes."]}}